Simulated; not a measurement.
{"title": "Oxidant's insertion, on hydroxylated monoclinic HfO₂(-111), with 2.3 terminal OH and 2.3 bridging OH per nm²: first HfCp(NMe₂)₃ binds at O–H and loses NMe₂ as HNMe₂; and in this step O₃ adds across a C–C bond of the grafted group's Cp", "sort": "oxidant's insertion", "process": "Steps of this sort occur in a co-reactant's half-cycle of atomic layer deposition. These molecules and this surface are one of many combinations that were calculated for comparison, and need not be a working process.", "equation": "O–Hf(C₅H₅)(NMe₂)₂* + O₃ → O–Hf(NMe₂)₂(C₅H₅O₃)*", "notation": "A star marks what is bound to the surface. The atoms before a grafted atom count the surface's hydrogens that its ligands have taken, and it may be bonded to more. Cp is cyclopentadienyl and NMe₂ is dimethylamido.", "surface": "hydroxylated monoclinic HfO₂(-111), with 2.3 terminal OH and 2.3 bridging OH per nm², carrying the product of O–H* + HfCp(NMe₂)₃ → O–Hf(C₅H₅)(NMe₂)₂* + HNMe₂. Its Hf atom is bonded to two O of the face's own", "molecules": ["HfCp(NMe₂)₃, (cyclopentadienyl)tris(dimethylamido)hafnium", "O₃, ozone"], "series": [{"series": "on several surfaces: first HfCp(NMe₂)₃ binds at X–H and loses NMe₂ as HNMe₂; and in this step O₃ adds across a C–C bond of the grafted group's Cp", "what_changes": "the surface", "here": "hydroxylated monoclinic HfO₂(-111), with 2.3 terminal OH and 2.3 bridging OH per nm²"}], "method": {"slab": "The slab was cut from the bulk crystal, with 3 trilayers, of which the lowest is held. Water was split on it, at places that were sought with the learned potential PET-MAD and ranked in r²SCAN+rVV10. Its back has the same ending, which is held too. The cell has r²SCAN+rVV10's own lattice constants. A terminal OH can lean over to bridge two Hf at almost no change of energy, so an adsorbate can move it. On the like face of ZrO₂ every OH is bridging. For this record DFT relaxed all but the 45 held atoms of the slab's 154 (Hf₃₇C₉H₂₈N₂O₇₈), in a periodic cell of 11.87 by 12.09 Å at 114° (1.31 nm²) that is 30 Å high.", "dft": "Plane-wave PAW DFT in our DFT code, with a cutoff of 540 eV (around which the plane waves fade out), the Γ point alone, Gaussian smearing of 0.01 eV and a dipole correction. Each gas is one molecule in a box, at the same cutoff. Structures were converged on r²SCAN+rVV10's own forces, to 0.03 eV/Å unless a doubt says otherwise, by our optimiser, in which a learned potential only chooses the next point. Each energy is then a single point with a search for lower electronic states, magnetic ones included. The values in HSE06-D3(BJ), rev-vdW-DF2, RPBE and ωB97M-V are such single points on r²SCAN+rVV10's structures, and not those methods' own minima or saddles. RPBE has no dispersion term, so can put a state that dispersion binds, as it does a large adsorbed molecule, far too high.", "search": "Paths were searched with the potential PET-MAD (PET-MAD-S 1.6, learned from r²SCAN without spin), with D3(BJ) added. From 5 choices of reacting atoms it relaxed 201 poses with the bonds half made, tried to climb from 13 of them to saddles, and drove the bonds from 20 other starts, and found 19 paths, repeats included. A second learned potential made 130 further searches for saddles and relaxed 200 poses of the adsorbed gas. 8 of the lowest paths were then tried in DFT. The record gives one that runs downhill from the gas if there is one, and otherwise the lowest, preferring those without side reactions. Each saddle has a negative curvature in DFT, and was followed down on both sides. A lower path, or another reaction altogether, may exist. Any barrier between the gas and the path's start wasn't searched for in DFT.", "zero_point_terms": "They are harmonic, from the vibrations of 12 atoms at and around the reacting bonds, with all the others held. Each is for r²SCAN+rVV10's own states, and needn't suit a method whose value is between others."}, "known_errors": ["This sort of step hasn't been checked against measurements. Where 17 of our saddles' energies from the gas were set against experiments, mostly for small molecules on silicon and metals, r²SCAN+rVV10 was off by 0.38 eV on average (70% of their mean size), and too low in 16. On the same structures the error was 0.30 eV (55%) in rev-vdW-DF2, 0.28 eV (51%) in RPBE.", "In 97 random steps of this kind, searched with one potential, a second search with twice the tries found a path more than 0.1 eV lower, or one with no barrier, in 16, where barriers averaged 0.9 eV. Three slower ones hadn't ended, and neither search can find a mechanism that wasn't among its routes.", "On our structures, mostly of non-metals, VASP's single points repeated 133 of r²SCAN+rVV10's barriers to 0.008 eV on average (1% of their mean size), and 159 reaction energies to 0.012 eV (1%). A finer k-mesh moved such values by under 0.01 eV on average (under 1%), and by 0.17 eV at most.", "Energies are electronic ones, extrapolated to no smearing, with no zero-point, thermal or entropy terms and no spin–orbit coupling. They hold for this slab and coverage, and the slab's size wasn't varied for this case."], "doubts": ["Ozone is partly a diradical, which one determinant describes poorly, so its barriers are less sure than the others'.", "Some of these results are doubtful; see the notes after them."], "reacting_bonds": {"site_and_mechanism": "across two of the ring's carbons", "bonds_to_form": ["C127–O155", "C128–O157"], "bonds_free_to_break_or_stay": ["Hf126–C127", "Hf126–C128"]}, "outcome": "One saddle was found on the path.", "values": [{"quantity": "barrier", "definition": "The energy of the saddle less that of the path's start.", "eV": {"r²SCAN+rVV10": 0.26, "HSE06-D3(BJ)": 0.45, "rev-vdW-DF2": 0.25, "RPBE": 0.45, "ωB97M-V": 0.6}, "agreement": "The slab's 4 methods with dispersion span 0.35 eV, or 135% of r²SCAN+rVV10's value.", "zero_point_term_to_add_eV": {"r²SCAN+rVV10": 0.01}}, {"quantity": "saddle's energy from the gas", "definition": "The energy of the saddle less that of the reactants apart. It's negative where the saddle lies below the gas's level.", "eV": {"r²SCAN+rVV10": -0.03, "HSE06-D3(BJ)": 0.34, "rev-vdW-DF2": -0.02, "RPBE": 0.43, "ωB97M-V": 0.52}, "agreement": "The slab's 4 methods with dispersion lie on both sides of zero, and span 0.55 eV.", "zero_point_term_to_add_eV": {"r²SCAN+rVV10": 0.04}}, {"quantity": "reverse barrier", "definition": "The energy of the saddle less that of the path's end.", "eV": {"r²SCAN+rVV10": 1.15, "HSE06-D3(BJ)": 1.53, "rev-vdW-DF2": 0.95, "RPBE": 0.82, "ωB97M-V": 1.82}, "agreement": "The slab's 4 methods with dispersion span 0.87 eV, or 76% of r²SCAN+rVV10's value.", "zero_point_term_to_add_eV": {"r²SCAN+rVV10": -0.07}}, {"quantity": "adsorption energy", "definition": "The energy of the path's start less that of the reactants apart. It's negative where the gas binds, before it reacts. Only places near the reacting sites were searched.", "eV": {"r²SCAN+rVV10": -0.3, "HSE06-D3(BJ)": -0.1, "rev-vdW-DF2": -0.27, "RPBE": -0.01, "ωB97M-V": -0.08}, "agreement": "The slab's 4 methods with dispersion agree on the sign, and span 0.22 eV, or 73% of r²SCAN+rVV10's value.", "zero_point_term_to_add_eV": {"r²SCAN+rVV10": 0.03}}, {"quantity": "reaction energy", "definition": "The energy of the path's end less that of the reactants apart. It's negative where the step releases energy. The product is the minimum in which this path ends, and may not be the lowest.", "eV": {"r²SCAN+rVV10": -1.19, "HSE06-D3(BJ)": -1.19, "rev-vdW-DF2": -0.97, "RPBE": -0.38, "ωB97M-V": -1.29}, "agreement": "The slab's 4 methods with dispersion agree on the sign, and span 0.32 eV, or 27% of r²SCAN+rVV10's value. RPBE, without dispersion, has the same sign as r²SCAN+rVV10.", "zero_point_term_to_add_eV": {"r²SCAN+rVV10": 0.11}}], "rate_constants": {"about": "log₁₀ of rates in s⁻¹ over one saddle at one site, by harmonic transition-state theory. Each takes its method's energies, and r²SCAN+rVV10's quantum vibrations of the atoms that the zero-point terms cover, with those under 50 cm⁻¹ raised to that. The spread is that of the methods with dispersion. It isn't the whole error, since tunnelling, other paths, anharmonic motion and the other atoms' entropy are left out. None is given where a barrier is too low for the theory, or from a molecule that the method binds by under 3kT. They haven't been checked against measurements, and aren't rates of growth or etching.", "tables": [{"of": "From the gas over the saddle. It's for a free site and an ideal gas at 1 Torr, and holds while adsorbed molecules mostly desorb again. None is given where they would mostly fill the site.", "rates": [{"celsius": 100, "log10_per_second": {"r²SCAN+rVV10": 1.2, "HSE06-D3(BJ)": -3.9, "rev-vdW-DF2": 1.1, "RPBE": -5.1, "ωB97M-V": -6.3}, "spread_in_decades": 7.5}, {"celsius": 200, "log10_per_second": {"r²SCAN+rVV10": 1.3, "HSE06-D3(BJ)": -2.7, "rev-vdW-DF2": 1.2, "RPBE": -3.7, "ωB97M-V": -4.6}, "spread_in_decades": 5.9}, {"celsius": 300, "log10_per_second": {"r²SCAN+rVV10": 1.4, "HSE06-D3(BJ)": -1.9, "rev-vdW-DF2": 1.3, "RPBE": -2.7, "ωB97M-V": -3.5}, "spread_in_decades": 4.9}, {"celsius": 400, "log10_per_second": {"r²SCAN+rVV10": 1.5, "HSE06-D3(BJ)": -1.3, "rev-vdW-DF2": 1.4, "RPBE": -2.0, "ωB97M-V": -2.7}, "spread_in_decades": 4.2}]}, {"of": "From the path's start over the saddle. The molecule can desorb instead, so this doesn't rank gases by how readily they react.", "rates": [{"celsius": 100, "log10_per_second": {"r²SCAN+rVV10": 8.0, "HSE06-D3(BJ)": null, "rev-vdW-DF2": 8.2, "RPBE": null, "ωB97M-V": null}}, {"celsius": 200, "log10_per_second": {"r²SCAN+rVV10": 8.8, "HSE06-D3(BJ)": null, "rev-vdW-DF2": 8.9, "RPBE": null, "ωB97M-V": null}}, {"celsius": 300, "log10_per_second": {"r²SCAN+rVV10": 9.2, "HSE06-D3(BJ)": null, "rev-vdW-DF2": 9.4, "RPBE": null, "ωB97M-V": null}}, {"celsius": 400, "log10_per_second": {"r²SCAN+rVV10": 9.6, "HSE06-D3(BJ)": null, "rev-vdW-DF2": 9.7, "RPBE": null, "ωB97M-V": null}}]}, {"of": "Backwards from the path's end over the saddle.", "rates": [{"celsius": 100, "log10_per_second": {"r²SCAN+rVV10": -1.1, "HSE06-D3(BJ)": -6.2, "rev-vdW-DF2": 1.7, "RPBE": 3.5, "ωB97M-V": -10.0}, "spread_in_decades": 11.7}, {"celsius": 200, "log10_per_second": {"r²SCAN+rVV10": 2.2, "HSE06-D3(BJ)": -1.9, "rev-vdW-DF2": 4.4, "RPBE": 5.8, "ωB97M-V": -4.9}, "spread_in_decades": 9.3}, {"celsius": 300, "log10_per_second": {"r²SCAN+rVV10": 4.3, "HSE06-D3(BJ)": 1.0, "rev-vdW-DF2": 6.1, "RPBE": 7.3, "ωB97M-V": -1.5}, "spread_in_decades": 7.6}, {"celsius": 400, "log10_per_second": {"r²SCAN+rVV10": 5.8, "HSE06-D3(BJ)": 3.0, "rev-vdW-DF2": 7.4, "RPBE": 8.3, "ωB97M-V": 0.8}, "spread_in_decades": 6.6}]}]}, "notes": ["A separate search over sites and conformers found no product of this equation alone that lies more than 0.05 eV below this path's.", "In ωB97M-V the atoms' moments differ much from r²SCAN+rVV10's in the saddle."], "states": {"about": "All of these are r²SCAN+rVV10's, unless a key names another method. An atom's number is its place in the cell, and a bonded neighbour is any atom within about 1.3 times the sum of the covalent radii, which at a saddle can be a mere contact. Energies count from the surface before the step, with any arriving gas far away. An imaginary wavenumber is from DFT's curvature along a direction that the optimiser's model gave, so its size is a lower limit. Stiff vibrations are the harmonic ones above 1300 cm⁻¹, of the atoms around the reacting bonds alone. Atoms' moments are Hirshfeld's. A slab's gap and edges are those of the whole thin slab at its k-points, surface states and underside included, so they aren't the material's own. Where a molecule has no bound empty level, its LUMO is a state of its box. The dipole is the whole cell's, and is positive where its positive end is on top.", "in_order": [{"state": "the surface before the step", "is": "a minimum", "lengths_Å": {"Hf126–C127": 2.57, "Hf126–C128": 2.61}, "stiff_vibrations_per_cm": [1302, 1363, 1449, 1453, 3221, 3232, 3242, 3254], "bonded_neighbours_Å": {"Hf126": "O121 1.94, O109 2.20, N138 2.21, N147 2.24, C131 2.56, C127 2.57, C130 2.58, C129 2.59, C128 2.61, C137 2.73", "C127": "H132 1.08, C128 1.41, C131 1.42, Hf126 2.57", "C128": "H133 1.08, C129 1.40, C127 1.41, Hf126 2.61"}, "bader_charges_e": {"Hf126": 2.44, "C127": -0.15, "C128": -0.1}, "gap_eV": {"r²SCAN+rVV10": 4.08, "HSE06-D3(BJ)": 5.04}, "band_edges_from_the_vacuum_eV": {"r²SCAN+rVV10": {"highest_filled": -5.77, "lowest_empty": -1.7}, "HSE06-D3(BJ)": {"highest_filled": -6.34, "lowest_empty": -1.3}}, "dipole_e_Å": 0.38}, {"state": "the arriving gas", "is": "a molecule of O₃", "bonded_neighbours_Å": {"O155": "O156 1.27", "O157": "O156 1.27"}, "bader_charges_e": {"O155": -0.1, "O157": -0.1}, "moments_muB": {"molecule": 0.0, "O155": 0.34, "O157": -0.34}, "homo_lumo_gap_eV": {"r²SCAN+rVV10": 2.37, "HSE06-D3(BJ)": 4.42}}, {"state": "the path's start", "is": "a minimum", "energy_eV": -0.3, "lengths_Å": {"C127–O155": 3.0, "C128–O157": 2.58, "Hf126–C127": 2.6, "Hf126–C128": 2.64}, "stiff_vibrations_per_cm": [1350, 1436, 1438, 3227, 3236, 3249, 3258], "bonded_neighbours_Å": {"Hf126": "O121 1.93, O109 2.19, N138 2.21, N147 2.24, C131 2.58, C130 2.59, C129 2.59, C127 2.60, C128 2.64, C137 2.72", "C127": "H132 1.08, C131 1.41, C128 1.41, Hf126 2.60", "C128": "H133 1.08, C129 1.41, C127 1.41, Hf126 2.64", "O155": "O156 1.27", "O157": "O156 1.27"}, "bader_charges_e": {"Hf126": 2.44, "C127": -0.13, "C128": -0.07, "O155": -0.19, "O157": -0.17, "sum over the atoms from the gas": -0.18}, "gap_eV": {"r²SCAN+rVV10": 1.22, "HSE06-D3(BJ)": 2.26}, "dipole_e_Å": 0.01}, {"state": "the saddle", "is": "a saddle", "energy_eV": -0.03, "lengths_Å": {"C127–O155": 2.22, "C128–O157": 1.88, "Hf126–C127": 2.78, "Hf126–C128": 2.87}, "angles_deg": {"Hf126–C127–O155": 164, "Hf126–C128–O157": 160}, "imaginary_wavenumber_per_cm": 321, "stiff_vibrations_per_cm": [1306, 1386, 1397, 3228, 3232, 3249, 3260], "bonded_neighbours_Å": {"Hf126": "O121 1.91, O109 2.17, N138 2.21, N147 2.24, C130 2.55, C131 2.55, C129 2.55, C137 2.70, C127 2.78, C128 2.87", "C127": "H132 1.08, C131 1.41, C128 1.46, Hf126 2.78", "C128": "H133 1.08, C129 1.44, C127 1.46, Hf126 2.87", "O155": "O156 1.31", "O157": "O156 1.33"}, "bader_charges_e": {"Hf126": 2.43, "C127": -0.02, "C128": 0.1, "O155": -0.27, "O157": -0.28, "sum over the atoms from the gas": -0.46}, "gap_eV": {"r²SCAN+rVV10": 1.85, "HSE06-D3(BJ)": 2.36}, "dipole_e_Å": -0.22}, {"state": "the path's end", "is": "a minimum", "energy_eV": -1.19, "lengths_Å": {"C127–O155": 1.44, "C128–O157": 1.44, "Hf126–C127": 3.09, "Hf126–C128": 3.21}, "stiff_vibrations_per_cm": [1311, 1332, 1341, 3091, 3118, 3177, 3221], "bonded_neighbours_Å": {"Hf126": "O121 1.90, O109 2.16, N138 2.20, N147 2.24, C131 2.43, C130 2.52, C129 2.66, C137 2.67", "C127": "H132 1.09, O155 1.44, C131 1.52, C128 1.57", "C128": "H133 1.09, O157 1.44, C129 1.51, C127 1.57", "O155": "O156 1.44, C127 1.44", "O157": "O156 1.44, C128 1.44"}, "bader_charges_e": {"Hf126": 2.42, "C127": 0.46, "C128": 0.47, "O155": -0.52, "O157": -0.52, "sum over the atoms from the gas": -1.09}, "gap_eV": {"r²SCAN+rVV10": 2.94, "HSE06-D3(BJ)": 3.76}, "dipole_e_Å": -0.15}]}, "structures": {"about": "Positions in Å of the reacting groups and the atoms that hold them, with the vacuum along +z. The slab is periodic in its plane, so two bonded atoms may be printed a cell apart. The minima and saddles are r²SCAN+rVV10's.", "the path's start": "Hf126 -2.18 8.74 17.68; C127 -3.68 9.49 19.66; C128 -4.14 8.19 19.36; C129 -3.10 7.28 19.61; C131 -2.37 9.37 20.17; H132 -4.24 10.40 19.55; H133 -5.10 7.95 18.92; O155 -4.82 9.83 22.41; O156 -4.38 8.63 22.46; O157 -4.99 7.77 21.75", "the saddle": "Hf126 -2.17 8.74 17.65; C127 -3.87 9.52 19.69; C128 -4.39 8.20 19.37; C129 -3.27 7.29 19.44; C131 -2.52 9.37 20.09; H132 -4.37 10.44 19.45; H133 -5.24 8.05 18.73; O155 -4.94 9.69 21.63; O156 -4.80 8.42 21.88; O157 -5.35 7.70 20.91", "the path's end": "Hf126 -2.14 8.73 17.61; C127 -4.25 9.52 19.73; C128 -4.79 8.10 19.32; C129 -3.56 7.24 19.29; C131 -2.75 9.32 19.89; H132 -4.58 10.33 19.09; H133 -5.43 8.10 18.44; O155 -4.91 9.77 20.98; O156 -5.08 8.44 21.52; O157 -5.66 7.75 20.40"}, "notes_on_the_results": {"doubts": ["One of the potential's lowest adsorbed complexes reacted as DFT relaxed it, by this step or another, so there may be a way with no barrier, or a deeper well before the saddle."]}, "run_times": ["search for the lowest product with the learned potential PET-MAD and D3(BJ), 2 runs (157 to 164 atoms): 488 to 758 s each on 16 vCPUs (AMD EPYC, Intel Xeon).", "first guesses at the step's saddles with the learned potential PET-MAD and D3(BJ), 2 runs (157 to 164 atoms): 647 to 849 s each on 16 vCPUs (AMD EPYC).", "relaxations with a learned potential, and not DFT, 3 runs (154 to 157 atoms): 44 to 60 s each on one shared H100.", "checks of the proposed structures with the learned potential PET-MAD and D3(BJ), 3 runs (157 to 164 atoms): 40 to 217 s each on 8 vCPUs (AMD EPYC, Intel Xeon).", "r²SCAN+rVV10 relaxation in our DFT code, with the learned potential PET-MAD choosing the steps, 12 runs (126 to 157 atoms): 44 to 897 s each on 16 vCPUs (AMD EPYC).", "r²SCAN+rVV10 single point in our DFT code, with a search for lower electronic states, 15 runs (126 to 157 atoms): 99 to 447 s each on 16 vCPUs (AMD EPYC).", "r²SCAN+rVV10 relaxation of a molecule in our DFT code, with the learned potential PET-MAD choosing the steps (38 atoms): 103 s on 16 vCPUs (AMD EPYC).", "r²SCAN+rVV10 single point of a molecule in our DFT code, with a search for lower electronic states (38 atoms): 48 s on 16 vCPUs (AMD EPYC).", "search for the step's paths with the learned potential PET-MAD and D3(BJ) (157 atoms): 4,826 s on 16 vCPUs (AMD EPYC).", "searches for saddles and their ends with a learned potential, and not DFT, 3 runs (157 atoms): 11 to 105 s each on one shared H100.", "turning groups about their bonds, with no energies: 4 s on 4 vCPUs (AMD EPYC).", "r²SCAN+rVV10 relaxation of a molecule in our DFT code, with the learned potential PET-MAD choosing the steps, 2 runs (3 atoms): 18 to 55 s each on 8 vCPUs (AMD EPYC).", "r²SCAN+rVV10 single point of a molecule in our DFT code, with a search for lower electronic states, 2 runs (3 atoms): 31 to 55 s each on 8 vCPUs (AMD EPYC).", "r²SCAN+rVV10 search for saddles and their ends in our DFT code, with the learned potential PET-MAD choosing the steps (157 atoms): 7,283 s on 16 vCPUs (AMD EPYC).", "rev-vdW-DF2 single point of a molecule in our DFT code, with a search for lower electronic states (3 atoms): 19 s on 8 vCPUs (AMD EPYC).", "RPBE single point of a molecule in our DFT code, with a search for lower electronic states (3 atoms): 10 s on 8 vCPUs (AMD EPYC).", "HSE06-D3(BJ) single point of a molecule in our DFT code, with a search for lower electronic states (3 atoms): 12 s on 8 vCPUs (AMD EPYC).", "ωB97M-V single point of a molecule in our DFT code, with a search for lower electronic states (3 atoms): 31 s on 8 vCPUs (AMD EPYC).", "rev-vdW-DF2 single point in our DFT code, with a search for lower electronic states (154 atoms): 109 s on 16 vCPUs (AMD EPYC).", "RPBE single point in our DFT code, with a search for lower electronic states (154 atoms): 79 s on 16 vCPUs (AMD EPYC).", "HSE06-D3(BJ) single point in our DFT code, with a search for lower electronic states (154 atoms): 28 s on one H200.", "ωB97M-V single point in our DFT code, with a search for lower electronic states (154 atoms): 48 s on one H200.", "rev-vdW-DF2 single points on 3 structures in our DFT code, with a search for lower electronic states (157 atoms): 595 s on 16 vCPUs (AMD EPYC).", "RPBE single points on 3 structures in our DFT code, with a search for lower electronic states (157 atoms): 413 s on 16 vCPUs (AMD EPYC).", "HSE06-D3(BJ) single points on 3 structures in our DFT code, with a search for lower electronic states (157 atoms): 115 s on one H200.", "ωB97M-V single points on 3 structures in our DFT code, with a search for lower electronic states (157 atoms): 287 s on one H200.", "r²SCAN+rVV10 force constants by finite differences in our DFT code, 4 runs (154 to 157 atoms): 835 to 5,413 s each on 16 vCPUs (AMD EPYC).", "r²SCAN+rVV10 force constants by finite differences in our DFT code (3 atoms): 103 s on 8 vCPUs (AMD EPYC)."]}